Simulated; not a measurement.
{"formula": "HfNi", "space_group": "Cmcm", "property": "relaxed structure and formation energy", "method": {"name": "r²SCAN", "program": "dft", "known_error": "On alloys and other crystals with few anions or none in our tests, it missed measured formation enthalpies by 0.05 eV per atom and volumes by 1.5% on average. Its competing phases and elements may have used any of our builds. Put on one zero, their energies agreed within 0.13 meV per atom in nine of ten, but about one magnetic run in fifty ended in another state."}, "notes": ["A learned potential took the relaxation's first steps, and DFT finished it. No distortion of lower symmetry was looked for, except any that an order of spins or orbitals brings, so the crystal may be unstable against one.", "The values with spin–orbit coupling rest on a further run, with no atom moved. All the others leave it out.", "The hull is built from a list of measured and predicted phases of these elements, in the same method. Most of those were relaxed by a learned potential and then loosely by DFT, which in a few left the potential's cell as it was.", "In our tests the cohesive energies of 22 transition metals missed by 0.4 eV per atom on average, and a compound carries its elements' errors in proportion.", "The states at the Fermi level are averaged over about 0.1 eV.", "The formation energy is relative to hcp Hf and ferromagnetic fcc Ni."], "structure": {"cell": {"a": 3.214, "b": 9.832, "c": 4.045}, "sites": [["Hf", "4c", 0, 0.1395, 0.25], ["Ni", "4c", 0, 0.4163, 0.25]], "relaxed_in": "r²SCAN", "before_relaxation": {"source": "a guess, made by putting other elements into another crystal's structure, and relaxing or resizing it with learned potentials", "space_group": "P2_1/m", "cell": {"a": 3.204, "b": 4.071, "c": 5.078, "beta": 106.68}, "sites": [["Hf", "2e", 0.1321, 0.25, 0.2786], ["Ni", "2e", 0.4214, 0.25, 0.832]]}}, "values": {"formation_energy_eV_per_atom": -0.5, "energy_above_hull_meV_per_atom": 0, "cohesive_energy_eV_per_atom": 6.01, "band_gap_eV": 0.0, "states_at_fermi_level_per_eV_per_atom": 0.56, "unenhanced_sommerfeld_coefficient_mJ_per_K2_per_mol_of_atoms": 1.33, "density_g_per_cm3": 12.32, "volume_Å3_per_atom": 15.98, "magnetic_order": "none", "formation_energy_with_spin_orbit_eV_per_atom": -0.509, "band_gap_with_spin_orbit_eV": 0.0, "states_at_fermi_level_with_spin_orbit_per_eV_per_atom": 0.58, "dimensions_of_bonding": 3, "is_polar": false, "nearest_neighbours_Å": {"Ni–Ni": 2.61, "Hf–Ni": 2.64}, "neighbours": {"Hf": "7 Ni (4 at 2.64 and 3 at 2.72 Å) and 8 Hf (2 at 3.21, 4 at 3.38 and 2 at 3.41 Å)", "Ni": "2 Ni at 2.61 Å and 7 Hf (4 at 2.64 and 3 at 2.72 Å)"}, "lowest_mixture_of_other_formulas": [{"formula": "Hf7Ni10", "space_group": "Cmce", "share_of_atoms": 0.654, "formation_energy_eV_per_atom": -0.482, "structure_is_from": "the Materials Project"}, {"formula": "Hf2Ni", "space_group": "I4/mcm", "share_of_atoms": 0.346, "formation_energy_eV_per_atom": -0.32, "structure_is_from": "the Materials Project"}], "energy_above_that_mixture_meV_per_atom": -75}, "measured": ["The measured enthalpy of formation is −0.501 eV per atom, by direct synthesis calorimetry, taken here to be of the form with space group Cmcm (Guo and Kleppa, Journal of Alloys and Compounds, 1998).", "A measured enthalpy of formation is usually for about 298 K, and from the elements in their standard states. It includes zero-point motion and the heat that the compound and its elements take up from 0 K, which a calculated formation energy leaves out.", "Measured: formation enthalpy -96.6 kJ/mol (298 K, direct synthesis calorimetry).", "Measured: formation enthalpy -96.7 kJ/mol, or -0.501 eV per atom (by direct synthesis calorimetry).", "Measured: formation enthalpy -96.7 kJ/mol (by direct synthesis calorimetry)."], "notes_on_the_results": {"notes": ["The crystal's relaxation began in space group P2_1/m with 4 atoms in the primitive cell, and ended within 0.03 Å of the higher symmetry of space group Cmcm.", "Another structure of this formula, one built by analogy with a form of TiNi, in space group P2_1/m, is level with the crystal, and has nearly the same volume.", "The relaxed crystal is itself among the listed phases, one from the Materials Project, and the Materials Project or the COD lists a sample in that entry's space group, which needn't be the relaxed crystal's.", "No lower state came from starting with parallel spins."]}, "run_times": {"relaxation_and_ground_state": ["The learned potential PET-OMat, first guess at the structure, which DFT may not use (4 atoms): 7 s on 4 vCPUs (AMD EPYC).", "r²SCAN single point, 4 runs (4 atoms): from 9 s (144 k-points, spin-polarised) to 15 s (480 k-points, spin-polarised, light settings) on 4 vCPUs (AMD EPYC), summing to 47 s.", "r²SCAN relaxation (4 atoms, 576 k-points, 10 steps): 40 s on 4 vCPUs (AMD EPYC).", "r²SCAN relaxation (4 atoms, 3,234 k-points, 7 steps): 32 s on 16 vCPUs (AMD EPYC).", "r²SCAN single point with band energies (4 atoms, 672 k-points, bands at 876 k-points): 11 s on 16 vCPUs (AMD EPYC).", "r²SCAN single point with density of states (4 atoms, 2,496 k-points): 18 s on 16 vCPUs (AMD EPYC).", "r²SCAN+SOC single point with density of states (4 atoms, 2,496 k-points): 49 s on 16 vCPUs (AMD EPYC).", "Together these used 36 vCPU-minutes."]}}